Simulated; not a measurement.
{"formula": "Ga4Al2Bi", "space_group": "C2/m", "property": "orbital make-up of the electronic states", "method": {"name": "r²SCAN, with Löwdin's projections of the states", "program": "our DFT code", "known_error": "In our tests on 61 crystals, our DFT code and VASP agreed within 0.05 eV on a centre and 1 point on a share nine times in ten, but another choice of orbitals often changes a share by 10 to 60% of itself, and typically moves a centre by 0.1 eV, or by 0.3 for an early metal's d and 0.7 for a metal's p."}, "notes": ["Our DFT code projects the states on free atoms' orbitals, made orthogonal by Löwdin's method, and our own script averages over energy, so counts and shares are approximate.", "A shell's centre is the mean energy of the middle 80% of its filled states, over all its element's atoms, and its marks are the means around their 10% and 90% points. Its count includes its share of the bonds, so a formally empty shell has one too.", "Energies are from the Fermi level, and states are counted down to −17 eV. A shell may have gaps between its marks, so its centre is a mean and needn't be a level. Weight in a distant band can pull a mark far out, and the centre too.", "Densities of states are of both spins, and are converged to about 5%, except beside narrow peaks and in dips. Those at the Fermi level are averaged over about 0.1 eV, so beside a steep edge they take in its tail.", "The rest of the states lies in shells that aren't named, such as most elements' outer s, or in no orbital, as between the atoms.", "These states are calculated without spin–orbit coupling, which would split Bi 6p."], "values": {"filled_shells": {"Ga 4s": {"electrons_per_atom": 1.2, "centre_eV": -5.65, "lower_mark_eV": -9.6, "upper_mark_eV": -1.3}, "Ga 4p": {"electrons_per_atom": 1.9, "centre_eV": -3.97, "lower_mark_eV": null, "upper_mark_eV": -0.7}, "Al 3p": {"electrons_per_atom": 1.9, "centre_eV": -4.48, "lower_mark_eV": null, "upper_mark_eV": -0.9}, "Bi 6s": {"electrons_per_atom": 1.8, "centre_eV": -10.43, "lower_mark_eV": -12.4, "upper_mark_eV": -3.8}, "Bi 6p": {"electrons_per_atom": 2.7, "centre_eV": -3.09, "lower_mark_eV": -7.8, "upper_mark_eV": -0.5}}, "states_at_the_fermi_level_per_eV_per_atom": 0.38, "mean_states_per_eV_per_atom_in_ranges_from_the_fermi_level": {"−1.5 to 0 eV": 0.4, "−0.3 to 0 eV": 0.39, "0 to 0.3 eV": 0.37, "0 to 1.5 eV": 0.42}, "shares_at_the_fermi_level_percent": {"Ga 4p": 39, "Bi 6p": 19, "Al 3p": 15, "Ga 4s": 14, "Bi 6s": 2, "the rest": 11}, "states_at_the_fermi_level_per_eV_per_atom_of_its_element": {"Ga 4s": 0.094, "Ga 4p": 0.27, "Al 3p": 0.2, "Bi 6s": 0.043, "Bi 6p": 0.51}}, "structure": {"cell": {"a": 9.423, "b": 6.325, "c": 5.155, "beta": 115.4}, "sites": [["Ga", "8j", 0.1976, 0.2119, 0.7094], ["Al", "4i", 0.4624, 0, 0.7203], ["Bi", "2a", 0, 0, 0]], "relaxed_in": "r²SCAN", "starting_structure": "a calculated one from the Alexandria database"}, "ground_state": {"method": "r²SCAN", "program": "our DFT code", "energy_above_hull_meV_per_atom": 171, "magnetic_order": "none"}, "notes_on_the_results": {"notes": ["Part of Ga 4p lies far down, among the s bands, which pull its lower mark down to −9.7 eV, so that isn't given as a value.", "Part of Al 3p lies far down, among the s bands, which pull its lower mark down to −9.4 eV, so that isn't given as a value.", "Within 1.5 eV of the Fermi level the density of states, per eV and atom and averaged over about 0.1 eV, is highest (0.46) at +1.20 eV. Within 1.5 eV of the Fermi level it is lowest (0.37) at −0.60 eV."]}, "run_times": {"this_property": ["Our DFT code, r²SCAN single point with density of states (7 atoms, 392 k-points, 2,366-point k-mesh for the density of states): 26 s on 16 vCPUs (AMD EPYC)."]}}